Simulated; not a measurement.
{"material": "amorphous Nb₀.₉Y₀.₁O₂.₄ on InAs", "family": "amorphous insulators on silicon, germanium and other cubic channels", "design": {"channel": "InAs", "host": "Nb", "guest": "Y", "share": 0.1, "nitrogen": 0}, "what": "one cell of amorphous Nb₀.₉Y₀.₁O₂.₄", "formula": "Nb27Y3O72", "method": "Quenched from the melt with the learned potential PET-MAD, which also gave the vibrations, and relaxed with its cell in r²SCAN (our DFT code). The gap with vibrations is from one snapshot, so its difference from the gap at rest is noisy. A gap is at Γ. It passes over one filled level for every 20 anions, and up to as many empty ones that are spread over fewer than ten atoms. The number of empty levels that are passed over is 0 in r²SCAN, 0 in HSE06, and in dielectric-dependent PBE0 0 at rest and 2 in the snapshot. So those four gaps may not all end on the same level. With no empty level passed over in each, and the same filled ones, the gaps would be 3.56, 4.60, 5.37 and 4.59 eV. Our DFT code is version 0.2.0, and VASP is version 6.6.1, in our patched build r10. PET-MAD gives forces in two ways, as the gradient of its energy and by a quicker direct prediction, which needn't agree with it. This cell was quenched with the gradient, and the glasses in the method's own check against measurements with the direct forces. The optical permittivity is from r²SCAN in VASP.", "check_against_measurements": {"summary": "This method failed its check, against internal photoemission from one group on 12 channels and photoemission from seven groups on silicon. Between channels, a change in the insulator's conduction edge over the channel's valence edge was 0.68 eV off (root mean square), where 0.5 was allowed and predicting no change gives 0.70. A change of insulator was 0.69 eV off for electrons, against 0.64, and 0.87 for holes, against 0.92. Without silica, both were about twice as far off as predicting no change. Against internal photoemission, the conduction edges of insulators other than silica lay 0.5 eV too low on silicon, on average, and 0.5 eV too high on germanium. Barriers for holes were 0.7 eV too high on average, and Al₂O₃'s and HfO₂'s on silicon 0.9 to 2.3 eV too high. Nine of the alloy channels weren't compared, SiGe among them. The channel's gap, which the barrier for electrons subtracts, is unchecked, as are the density, the permittivity and the bonds.", "properties": {}}, "caveats": ["By our own rule, a cell is partly crystallised if its cations' strongest Bragg peak is over half a perfect crystal's. Glassy ones have 0.15 to 0.4 of it, and some lie between.", "The hybrid's gaps of these glasses can miss those of real films by about 2 eV either way. Silica's is 9.9 eV against a measured 8.9 (Afanas'ev and Stesmans, 2000)."], "quench_ps": 14.1, "partly_crystallised": false, "density_g_cm3": 3.942, "optical_permittivity_zz": 3.985, "gap_ev": {"r2scan": 3.555, "hse06": 4.598, "dielectric_dependent_pbe0": 5.372, "dielectric_dependent_pbe0_with_vibrations": 5.08}, "cations": {"Nb": {"anions_around": 5.222, "median_bond_angstrom": 1.951}, "Y": {"anions_around": 6.333, "median_bond_angstrom": 2.301}}, "largest_force_left_ev_angstrom": 0.058, "structure_from_learned_potential": {"lattice_angstrom": [[11.778, 0.0, 0.0], [0.0, 11.778, 0.0], [0.0, 0.0, 11.778]], "sites_fractional": [["O", 0.7433, 0.5065, 0.4864], ["Nb", 0.748, 0.4324, 0.1285], ["Nb", 0.5748, 0.1515, 0.4593], ["Nb", 0.0847, 0.3559, 0.3852], ["O", 0.4596, 0.7345, 0.5878], ["O", 0.6723, 0.5863, 0.0821], ["O", 0.0729, 0.7133, 0.2744], ["Nb", 0.1253, 0.8699, 0.2197], ["Nb", 0.9634, 0.2489, 0.6406], ["O", 0.7707, 0.8467, 0.0522], ["O", 0.4996, 0.1794, 0.8347], ["O", 0.263, 0.2751, 0.8587], ["Nb", 0.4117, 0.3094, 0.8138], ["Nb", 0.4467, 0.4007, 0.1106], ["O", 0.0153, 0.4803, 0.3128], ["O", 0.3751, 0.8703, 0.9597], ["O", 0.4963, 0.4125, 0.2791], ["O", 0.5954, 0.095, 0.3163], ["Nb", 0.2985, 0.012, 0.359], ["O", 0.5851, 0.0114, 0.0765], ["Nb", 0.8649, 0.1496, 0.0817], ["Nb", 0.7436, 0.9214, 0.9072], ["O", 0.1397, 0.2353, 0.6249], ["O", 0.5949, 0.6176, 0.3121], ["O", 0.2079, 0.1067, 0.4483], ["O", 0.7392, 0.4167, 0.2773], ["O", 0.0304, 0.5151, 0.8936], ["O", 0.8425, 0.8635, 0.808], ["O", 0.2256, 0.8625, 0.3544], ["Nb", 0.1417, 0.8438, 0.6553], ["O", 0.1793, 0.0251, 0.2329], ["O", 0.877, 0.5574, 0.1529], ["Nb", 0.7965, 0.6348, 0.5798], ["O", 0.4296, 0.4021, 0.9498], ["O", 0.012, 0.2785, 0.8017], ["O", 0.6675, 0.8915, 0.2732], ["O", 0.1969, 0.4715, 0.7664], ["Nb", 0.9863, 0.6547, 0.8458], ["O", 0.6033, 0.8526, 0.8752], ["O", 0.9748, 0.9085, 0.1994], ["O", 0.0969, 0.6827, 0.7164], ["O", 0.123, 0.3355, 0.0219], ["Nb", 0.9498, 0.6267, 0.305], ["O", 0.6085, 0.3657, 0.0883], ["O", 0.656, 0.5827, 0.6689], ["O", 0.3479, 0.2889, 0.1361], ["Nb", 0.7918, 0.6872, 0.0849], ["O", 0.2151, 0.7115, 0.5499], ["O", 0.2638, 0.9139, 0.5705], ["Nb", 0.1873, 0.5612, 0.6333], ["O", 0.3913, 0.0515, 0.2327], ["O", 0.8025, 0.0688, 0.9633], ["Y", 0.1905, 0.1794, 0.1089], ["O", 0.0116, 0.1288, 0.0713], ["O", 0.1914, 0.8263, 0.0882], ["O", 0.8372, 0.7431, 0.2429], ["O", 0.5101, 0.4311, 0.7428], ["O", 0.2448, 0.3451, 0.4376], ["O", 0.9136, 0.6529, 0.4539], ["Nb", 0.1205, 0.366, 0.8728], ["O", 0.3448, 0.541, 0.6171], ["O", 0.3673, 0.2794, 0.6568], ["O", 0.8391, 0.3124, 0.0729], ["O", 0.4037, 0.5608, 0.1363], ["O", 0.1173, 0.9316, 0.787], ["Nb", 0.8231, 0.92, 0.2761], ["Nb", 0.6036, 0.4629, 0.3836], ["Nb", 0.5712, 0.0799, 0.715], ["O", 0.0697, 0.7638, 0.9223], ["O", 0.2039, 0.0275, 0.975], ["O", 0.4755, 0.8108, 0.1843], ["Nb", 0.442, 0.8298, 0.8266], ["O", 0.4629, 0.9624, 0.7271], ["O", 0.6369, 0.3017, 0.4446], ["Nb", 0.3503, 0.7921, 0.4917], ["O", 0.7458, 0.7775, 0.57], ["Nb", 0.5369, 0.9713, 0.209], ["O", 0.416, 0.1454, 0.4654], ["O", 0.1029, 0.4812, 0.5352], ["Nb", 0.4922, 0.5821, 0.6739], ["O", 0.8511, 0.6609, 0.943], ["O", 0.6308, 0.0316, 0.5566], ["Nb", 0.2027, 0.8846, 0.9243], ["O", 0.8868, 0.6235, 0.7091], ["O", 0.7058, 0.0333, 0.7719], ["O", 0.4254, 0.9144, 0.4117], ["O", 0.1098, 0.2667, 0.265], ["O", 0.3658, 0.6802, 0.3643], ["O", 0.0066, 0.8735, 0.5913], ["Y", 0.8298, 0.9398, 0.6154], ["O", 0.4688, 0.6687, 0.8071], ["O", 0.9792, 0.2809, 0.4745], ["O", 0.8508, 0.9448, 0.4208], ["Nb", 0.2697, 0.2304, 0.5406], ["Y", 0.6675, 0.385, 0.6239], ["Nb", 0.4615, 0.6665, 0.2424], ["O", 0.8407, 0.3426, 0.6612], ["O", 0.5261, 0.4902, 0.5157], ["O", 0.8169, 0.0742, 0.2129], ["O", 0.5833, 0.2188, 0.6339], ["O", 0.9061, 0.1097, 0.6392], ["O", 0.2847, 0.81, 0.782]]}, "structure_after_r2scan": {"lattice_angstrom": [[12.096, -0.171, -0.042], [-0.171, 11.702, -0.334], [-0.042, -0.334, 11.698]], "sites_fractional": [["O", 0.7379, 0.5075, 0.4885], ["Nb", 0.7411, 0.4281, 0.127], ["Nb", 0.5611, 0.1558, 0.4599], ["Nb", 0.0766, 0.3585, 0.3858], ["O", 0.455, 0.7443, 0.6037], ["O", 0.6742, 0.5808, 0.0796], ["O", 0.0669, 0.7182, 0.2771], ["Nb", 0.1287, 0.8704, 0.2266], ["Nb", 0.9566, 0.26, 0.6345], ["O", 0.7663, 0.8388, 0.0465], ["O", 0.496, 0.1851, 0.8234], ["O", 0.2617, 0.2761, 0.8403], ["Nb", 0.4098, 0.3092, 0.8029], ["Nb", 0.4464, 0.395, 0.1062], ["O", 0.0175, 0.4853, 0.3168], ["O", 0.3754, 0.8718, 0.9659], ["O", 0.4949, 0.4124, 0.2753], ["O", 0.6055, 0.094, 0.3219], ["Nb", 0.3122, 0.0139, 0.3509], ["O", 0.6, 0.9999, 0.0704], ["Nb", 0.8669, 0.1494, 0.083], ["Nb", 0.7338, 0.9175, 0.9091], ["O", 0.1313, 0.2506, 0.6123], ["O", 0.5994, 0.6184, 0.3146], ["O", 0.2142, 0.0928, 0.4553], ["O", 0.7288, 0.4123, 0.2756], ["O", 0.0375, 0.5164, 0.8857], ["O", 0.8374, 0.8624, 0.8141], ["O", 0.2308, 0.8641, 0.3543], ["Nb", 0.1473, 0.8392, 0.6619], ["O", 0.1948, 0.0274, 0.2318], ["O", 0.8682, 0.5536, 0.1611], ["Nb", 0.7903, 0.6399, 0.5848], ["O", 0.4284, 0.4007, 0.9448], ["O", 0.0134, 0.2837, 0.795], ["O", 0.6812, 0.8929, 0.2693], ["O", 0.2051, 0.477, 0.7673], ["Nb", 0.9877, 0.653, 0.8463], ["O", 0.5981, 0.845, 0.8703], ["O", 0.9844, 0.9185, 0.2155], ["O", 0.0979, 0.6782, 0.7165], ["O", 0.132, 0.34, 0.015], ["Nb", 0.9469, 0.6274, 0.3054], ["O", 0.6032, 0.3597, 0.0824], ["O", 0.6537, 0.5923, 0.6735], ["O", 0.3463, 0.2831, 0.1282], ["Nb", 0.7914, 0.6858, 0.0873], ["O", 0.22, 0.7076, 0.5505], ["O", 0.2687, 0.9124, 0.5871], ["Nb", 0.1914, 0.5617, 0.6356], ["O", 0.4103, 0.0353, 0.227], ["O", 0.7951, 0.0686, 0.9641], ["Y", 0.1821, 0.184, 0.1081], ["O", 0.0086, 0.1292, 0.0597], ["O", 0.1912, 0.8232, 0.092], ["O", 0.8452, 0.751, 0.2407], ["O", 0.5076, 0.432, 0.7351], ["O", 0.2364, 0.3409, 0.4254], ["O", 0.9016, 0.6554, 0.4525], ["Nb", 0.1278, 0.3684, 0.8664], ["O", 0.3449, 0.5412, 0.6154], ["O", 0.3704, 0.2695, 0.6419], ["O", 0.8336, 0.3089, 0.0746], ["O", 0.4077, 0.5553, 0.1363], ["O", 0.1228, 0.929, 0.7964], ["Nb", 0.8332, 0.9277, 0.2842], ["Nb", 0.6007, 0.464, 0.3835], ["Nb", 0.5687, 0.0724, 0.709], ["O", 0.0688, 0.7667, 0.9246], ["O", 0.2097, 0.0269, 0.9855], ["O", 0.4898, 0.8034, 0.1874], ["Nb", 0.4371, 0.8267, 0.8299], ["O", 0.4581, 0.9619, 0.7442], ["O", 0.6228, 0.3092, 0.4471], ["Nb", 0.3527, 0.7964, 0.5021], ["O", 0.7482, 0.7842, 0.5745], ["Nb", 0.5536, 0.9654, 0.2048], ["O", 0.4093, 0.157, 0.4361], ["O", 0.1028, 0.4769, 0.5381], ["Nb", 0.4906, 0.5819, 0.6733], ["O", 0.8623, 0.6511, 0.9525], ["O", 0.5787, 0.0224, 0.5507], ["Nb", 0.2067, 0.8814, 0.9324], ["O", 0.8859, 0.63, 0.7094], ["O", 0.6982, 0.0203, 0.7619], ["O", 0.421, 0.9166, 0.419], ["O", 0.0934, 0.2641, 0.2608], ["O", 0.3748, 0.6829, 0.3687], ["O", 0.0159, 0.8698, 0.5966], ["Y", 0.8511, 0.9365, 0.6295], ["O", 0.4611, 0.6632, 0.8126], ["O", 0.9669, 0.2857, 0.4678], ["O", 0.8535, 0.9531, 0.4328], ["Nb", 0.2586, 0.2332, 0.5323], ["Y", 0.6687, 0.3894, 0.6259], ["Nb", 0.4685, 0.6629, 0.2471], ["O", 0.8405, 0.3548, 0.6608], ["O", 0.5237, 0.5025, 0.5137], ["O", 0.828, 0.0773, 0.2164], ["O", 0.6014, 0.2152, 0.6325], ["O", 0.8982, 0.1189, 0.6349], ["O", 0.2806, 0.8013, 0.7883]]}, "run_times": ["r²SCAN and HSE06 on the channel's crystal in our DFT code (8 atoms): 52 s on 16 vCPUs (AMD EPYC).", "melt and quench of the insulator on the channel with PET-MAD, 10 runs (243 atoms): 661 to 1,520 s each on 16 vCPUs (AMD EPYC, Intel Xeon).", "r²SCAN relaxation of the stack in our DFT code, 10 runs (243 atoms): 390 to 899 s each on 16 vCPUs (AMD EPYC, Intel Xeon).", "melt, quench and vibrations of the glass with PET-MAD, on its energy's gradient, 6 runs (102 atoms): 5,546 to 5,752 s each on 4 vCPUs (AMD EPYC).", "r²SCAN relaxation of the glass in our DFT code, 6 runs (102 atoms): 183 to 516 s each on 16 vCPUs (AMD EPYC).", "levels of the glass in our DFT code, once with HSE06 and twice with dielectric-dependent PBE0, 6 runs (102 atoms): 300 to 372 s each on 16 vCPUs (AMD EPYC, Intel Xeon)."]}